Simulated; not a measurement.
{"formula": "Ca3PtO6", "space_group": "R-3", "property": "electric field gradients and quadrupole couplings", "method": {"name": "r²SCAN", "program": "dft", "known_error": "In our tests on 74 crystals, none a known magnet or with a U, 83 quadrupole couplings lay typically 10% from the measured ones, but small ones can be far off, and in four salts with nearly degenerate d orbitals Fe's Mössbauer splittings were mostly 1.6 to 3 times too large."}, "notes": ["The gradients are for atoms at rest. Vzz is the tensor's principal value of largest size. A coupling is the size of eQVzz/h, for the isotope's tabulated quadrupole moment Q (Stone, IAEA, INDC(NDS)-0833, 2021). A site's number counts its element's sites in the structure's order.", "Spin–orbit coupling is left out, which can move the gradients at and beside Pt. In our tests it moved some heavy elements' by next to nothing, and Bi's in Bi₂Se₃ by over half.", "The gradients are those of the magnetic state, whose order, uneven filling of the orbitals or slight distortion can give a site a gradient or an asymmetry that the structure's symmetry forbids. Where it makes a site's atoms differ, the largest is given. An NQR line leaves out the hyperfine field of that order, which would split it.", "The remaining notes are on the crystal's structure and ground state.", "Without a U, r²SCAN can turn an insulating oxide or halide with moments into a metal.", "The magnetic orders were compared without spin–orbit coupling, which is strong on Pt, and can change which is lowest.", "r²SCAN can give a metal moments that are too large, or that the real one lacks, and can choose the wrong order."], "caution": "Some of these results are doubtful; see the notes after them.", "values": {"sites": {"Ca": {"Vzz_1e21_V_per_m2": -1.86, "asymmetry": 0.26, "isotope": "43Ca", "quadrupole_coupling_size_MHz": 1.84, "highest_NQR_line_MHz": 0.391}, "Pt1": {"Vzz_1e21_V_per_m2": null}, "Pt2": {"Vzz_1e21_V_per_m2": null}, "O1": {"Vzz_1e21_V_per_m2": 10.4, "asymmetry": 0.13, "Vzz_axis": "towards a neighbouring Pt", "isotope": "17O", "quadrupole_coupling_size_MHz": 6.44, "highest_NQR_line_MHz": 1.93}, "O2": {"Vzz_1e21_V_per_m2": 10.5, "asymmetry": 0.04, "Vzz_axis": "towards a neighbouring Pt", "isotope": "17O", "quadrupole_coupling_size_MHz": 6.53, "highest_NQR_line_MHz": 1.96}}}, "structure": {"cell": {"a": 9.389, "c": 10.899}, "sites": [["Ca", "18f", 0.0419, 0.2692, 0.2023], ["Pt", "3a", 0, 0, 0], ["Pt", "3b", 0, 0, 0.5], ["O", "18f", 0.0268, 0.1872, 0.4028], ["O", "18f", 0.0273, 0.1806, 0.8945]], "relaxed_in": "r²SCAN", "starting_structure": "a calculated one from the Open Quantum Materials Database"}, "ground_state": {"method": "r²SCAN", "program": "dft", "energy_above_hull_meV_per_atom": 63, "magnetic_order": "ferromagnetic"}, "notes_on_the_results": {"notes": ["In 10²¹ V/m², Vzz comes out as −1.13 (asymmetry 0.00) at Pt1 and −1.65 (asymmetry 0.00) at Pt2. That isn't given as a value, since it's what is left of large parts that cancel, on which our codes have disagreed.", "By Löwdin's projections, O1's p orbital along the axis of Vzz holds 1.49 electrons, and the two across it 1.72 each on average; O2's p orbital along the axis of Vzz holds 1.49 electrons, and the two across it 1.73 each on average. These counts move charge from anions to cations, so they compare only between sites with like neighbours, and to about 0.03 electron. In our tests such counts followed large changes of a gradient, but not always those of about 10%.", "At Ca, a coarser mesh of k-points may change the gradient by up to a quarter, or by 0.04 × 10²¹ V/m² where it is small.", "The remaining notes are on the crystal's structure and ground state.", "Spin–orbit coupling takes the ground state's density of states at the Fermi level from 0.56 to 0.30 per eV per atom. So large a change may come from a sharp peak, and is then unreliable.", "By the formula's charges, its Pt has four 5d electrons, and in an octahedron spin–orbit coupling usually leaves such an ion with no moment (J = 0). So the real crystal may well have no moments on Pt, and no order of them. In our tests K₂OsBr₆ and Ba₂YIrO₆ kept their moments even with the coupling, though both are really non-magnetic (Warzanowski et al., doi:10.1103/PhysRevB.108.125120, 2023; and Hammerath et al., arXiv:1707.06027, 2017).", "Spin–orbit coupling takes the ground state's largest spin moment from 0.63 to 0.43 μB."]}, "run_times": {"this_property": ["r²SCAN single point with electric field gradients, 2 runs (20 atoms, spin-polarised): 40 s (324 k-points) and 87 s (686 k-points) on 16 vCPUs (AMD EPYC).", "r²SCAN single point (20 atoms, 8×8×8 k-mesh, spin-polarised): 59 s on 16 vCPUs (AMD EPYC).", "Together these used 50 vCPU-minutes."]}}